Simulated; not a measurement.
{"material": "amorphous Si₇₆B₂₄ oxynitride with 62% N", "nominal_atomic_percent": {"B": 9.86, "N": 36.54, "O": 22.39, "Si": 31.21}, "how_its_cells_were_made": "The learned potential PET-MAD-S 1.6 cooled 6 melts of about 100 atoms (starting temperature 3800 to 4400 K) at 110 to 120 K/ps, with its pressure corrected to DFT's, to 45% of their starting temperature, and then to 300 K in a few ps. VASP, in r²SCAN+rVV10 without spin, then relaxed each glass's atoms and volume at 0 K. Springs kept the hot anions from pairing. So fast a quench leaves more disorder than a real glass has, and the composition may really crystallise or unmix.", "caution": "Some of these results are doubtful; see the notes after them.", "cell": "Number 1 of 6. One cell's values scatter about the glass's.", "atoms_in_the_cell": {"B": 10, "N": 36, "O": 23, "Si": 31}, "structure": {"method": "A learned potential's quench, last relaxed in r²SCAN+rVV10 by our DFT code.", "cubic_cell_side_angstrom": 10.536, "positions_angstrom": {"B": [[3.9, 6.42, 3.57], [3.85, 2.01, 1.76], [8.23, 1.09, 8.05], [5.99, 1.1, 0.86], [10.19, 7.22, 4.52], [0.89, 4.89, 4.31], [1.94, 2.69, 9.99], [4.22, 6.3, 1.05], [4.65, 4.41, 7.51], [8.3, 1.51, 1.56]], "N": [[7.08, 1.7, 7.31], [7.3, 0.54, 1.15], [1.78, 6.51, 9.49], [4.09, 5.86, 4.92], [3.04, 9.37, 9.76], [0.04, 8.37, 9.01], [2.95, 7.54, 3.56], [0.69, 2.31, 0.09], [8.92, 7.65, 4.95], [7.37, 6.84, 2.43], [5.54, 8.86, 8.79], [3.56, 0.09, 7.46], [4.68, 0.8, 1.45], [8.53, 2.81, 0.9], [4.62, 5.95, 2.37], [5.98, 2.2, 10.46], [3.05, 1.65, 2.91], [8.53, 10.16, 8.06], [4.81, 3.43, 8.55], [4.09, 8.2, 6.18], [9.92, 4.49, 9.69], [2.95, 1.71, 9.62], [5.64, 4.13, 6.5], [0.91, 8.04, 1.06], [3.83, 5.57, 7.68], [2.13, 4.09, 9.64], [7.48, 3.93, 8.89], [0.87, 0.36, 8.48], [1.63, 3.97, 3.85], [10.53, 5.78, 4.87], [2.33, 10.03, 5.05], [6.23, 9.79, 6.63], [0.49, 8.27, 3.9], [7.89, 9.37, 3.09], [3.73, 7.6, 0.66], [9.19, 1.86, 8.78]], "O": [[0.21, 9.1, 6.54], [4.54, 9.69, 3.73], [9.06, 1.26, 2.66], [5.93, 8.93, 0.85], [10.14, 10.42, 0.2], [7.66, 7.64, 7.52], [6.62, 4.63, 1.05], [8.07, 5.48, 6.18], [2.37, 9.75, 2.25], [1.92, 7.05, 6.87], [9.98, 0.12, 4.69], [4.84, 1.12, 5.51], [4.28, 5.47, 10.46], [9.74, 3.77, 6.97], [6.45, 4.67, 3.84], [4.3, 3.37, 4.23], [0.49, 4.76, 1.24], [8.56, 8.55, 0.51], [10.18, 6.21, 7.52], [6.54, 7.47, 4.98], [3.84, 3.13, 0.99], [2.45, 2.11, 5.6], [7.44, 0.93, 4.76]], "Si": [[4.71, 9.34, 7.31], [6.39, 3.2, 7.77], [10.06, 3.51, 0.62], [8.59, 0.23, 3.83], [9.13, 3.58, 8.5], [1.67, 8.32, 2.64], [7.72, 7.05, 6.01], [2.79, 2.82, 4.13], [5.21, 4.51, 4.88], [3.51, 8.78, 4.66], [4.71, 8.76, 10.31], [4.39, 2.63, 10.0], [3.47, 6.63, 6.37], [7.41, 9.35, 1.43], [10.24, 9.7, 7.96], [3.69, 0.07, 2.67], [3.27, 0.76, 5.92], [7.14, 3.49, 0.04], [6.37, 5.53, 2.42], [10.12, 8.78, 0.15], [0.87, 5.11, 10.19], [2.25, 8.02, 10.48], [6.38, 0.78, 5.97], [7.12, 9.12, 7.91], [0.83, 7.13, 8.07], [0.63, 9.6, 5.03], [9.66, 5.25, 6.31], [7.64, 7.79, 3.72], [3.21, 5.35, 9.25], [10.46, 1.11, 9.71], [2.57, 0.23, 8.85]]}}, "density": {"method": "The volume that VASP's r²SCAN+rVV10 gave after the learned potential's quench.", "known_error": "It was 4% from the measured density (root mean square) in 45 oxide glasses and dense films.", "g_per_cm3": 2.63}, "thermal_conductivity": {"method": "Calculated by the harmonic theory of Allen and Feldman, in r²SCAN+rVV10 without spin, by our plane-wave PAW DFT code. That relaxed the cell's atoms again at its volume, to 0.003 eV/Å, and found its force constants by perturbation theory, at 500 eV and Γ. They were interpolated to 4×4×4 wavevectors, with the long-ranged forces of the Born charges. A mode's diffusivity sums its couplings to the others by the heat flux, and we gave that sum's delta function a Gaussian's standard deviation of 1.9 meV, which is four spacings of the lower half of the modes. The modes have Bose–Einstein statistics, and the structure is frozen at every temperature. Anharmonicity, the long free paths of sound waves, any electrons' heat and a film's interfaces are left out.", "known_error": "It usually reads low, and it failed its check on films. For about 55 bulk oxide glasses at room temperature, it gave a median 0.8 of the measured value, and 0.65 to 1.1 for eight in ten. About a quarter of those were measured as diffusivities, which we multiplied by our own heat capacities. For 19 oxide and nitride films the median was 0.8 too, but that range was 0.5 to 1.6, and it predicted the changes between one laboratory's films no better than assuming none. In–Zn and In–Ga–Zn oxides read 0.45 to 0.75, and no oxide of Hf or Zr could be checked. Other temperatures are nearly unchecked, and the cold values can be much lower still, as Si₃N₄'s was at 100 K.", "at_300_k_w_per_m_k": 1.09, "along_x_y_and_z_at_300_k_w_per_m_k": [1.15, 1.06, 1.04], "by_temperature_w_per_m_k": {"100 K": 0.415, "150 K": 0.651, "200 K": 0.835, "250 K": 0.976, "300 K": 1.09, "400 K": 1.24, "500 K": 1.34, "600 K": 1.4}}, "dielectric_response": {"method": "Perturbation theory in r²SCAN+rVV10 by our DFT code, on a shifted 2×2×2 mesh, with the ions' part from the harmonic modes at Γ. One soft mode can dominate that part in a cell.", "known_error": "These weren't themselves checked against measurements. In 356 oxide cells both constants were a median 2% above those of a method in VASP, whose static constant erred by about 25% against measured oxides. That one was 1.6 to 1.8 times too high for five of nine films with much La or Zr, and only 0.4 to 0.6 of the four highest measured constants, those of Nb₂O₅, SrTa₂O₆, LaLuO₃ and a bismuth borate.", "electronic_dielectric_constant": 3.23, "static_dielectric_constant": 6.09, "mean_born_charges_e": {"B": 1.98, "N": -2.19, "O": -1.83, "Si": 3.26}}, "notes_on_the_results": {"caution": ["In this cell, as last relaxed in r²SCAN+rVV10 by our DFT code, boron has only two neighbours within 2 Å at 1 of 10 sites. The learned potential's fast quench often leaves such atoms, which a real glass needn't have. In r²SCAN+rVV10, cells with them typically have a harmonic mode at 1,800 to 2,100 cm⁻¹, which cells without them lack."]}, "run_times": ["r²SCAN+rVV10 relaxation, perturbation theory with a field and Allen–Feldman sums in our DFT code (100 atoms): 390 s on 16 vCPUs (AMD EPYC)."]}